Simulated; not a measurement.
{"formula": "MnAu5Bi", "space_group": "P4/mmm", "property": "Mössbauer parameters", "of": {"nucleus": "197Au"}, "method": {"name": "r²SCAN", "program": "dft", "known_error": "Those of linear gold(I) were 11 to 38% too small, and those of square-planar gold(III) up to 1.9 mm/s off, most of all where the measured one is near zero. These runs use the DFT code's usual PAW data, as the ground state did."}, "notes": ["The hyperfine field rests on the calculated magnetic order, leaves out its orbital and dipolar parts, which can be as large, and isn't given as a value. It has hardly been tested at this nucleus, and may be several times off.", "Spin–orbit coupling is left out, which can move the gradients at and beside Au and Bi. In our tests it moved some heavy elements' by next to nothing, and Bi's in Bi₂Se₃ by over half.", "The gradients are those of the magnetic state, whose order, uneven filling of the orbitals or slight distortion can give a site a gradient or an asymmetry that the structure's symmetry forbids.", "A range runs over a site's atoms, which the magnetic state makes differ.", "The remaining notes are on the crystal's structure and ground state.", "r²SCAN can give a metal moments that are too large, or that the real one lacks, and can choose the wrong order."], "values": {"sites": {"Au1": {"isomer_shift_mm_per_s": null, "quadrupole_splitting_mm_per_s": -0.91, "Vzz_1e21_V_per_m2": -8.58, "asymmetry": 0.18, "Vzz_axis": "along c", "contact_hyperfine_field_T": null}, "Au2": {"isomer_shift_mm_per_s": null, "quadrupole_splitting_mm_per_s": 0.75, "Vzz_1e21_V_per_m2": 6.94, "asymmetry": {"from": 0.3, "to": 0.33}, "Vzz_axis": "along c", "contact_hyperfine_field_T": null}}}, "structure": {"cell": {"a": 4.025, "c": 8.711}, "sites": [["Mn", "1a", 0, 0, 0], ["Au", "1c", 0.5, 0.5, 0], ["Au", "4i", 0, 0.5, 0.2378], ["Bi", "1d", 0.5, 0.5, 0.5]], "relaxed_in": "r²SCAN", "starting_structure": "a calculated one from the Alexandria database"}, "ground_state": {"method": "r²SCAN", "program": "dft", "energy_above_hull_meV_per_atom": 77, "magnetic_order": "antiferromagnetic"}, "notes_on_the_results": {"notes": ["The parameters are for atoms at rest. Velocities are for the γ ray of 77.3 keV. The splitting has the sign of eQVzz, for the ground level's tabulated quadrupole moment Q of +547 mb (Stone, IAEA, INDC(NDS)-0833, 2021). A site's number counts its element's sites in the structure's order.", "At Au1 the isomer shift comes out as +1.42 mm/s.", "At Au1 the calculation gives a contact hyperfine field of zero.", "At Au2 the isomer shift comes out as +1.48 mm/s.", "At Au2 the calculation gives a contact hyperfine field of size 0.0 to 35.6 T.", "By Löwdin's projections in the DFT code, Au1's d orbitals hold 9.74 electrons, and dxy + dx²−y² − (dxz + dyz)/2 − dz² is 0.00, with z along the axis of Vzz; Au2's d orbitals hold 9.73 electrons, and dxy + dx²−y² − (dxz + dyz)/2 − dz² is 0.00, with z along the axis of Vzz. These counts move charge from anions to cations, so they compare only between sites with like neighbours, and to about 0.03 electron. A positive imbalance makes Vzz more positive, but uneven p orbitals, which aren't counted, often outweigh it.", "The isomer shift is against a source in Pt, from the density at the nucleus by a straight line that is fitted to the measured shifts of 12 sites. It misses those by nearly a fifth of their range, so the shift isn't given as a value."]}, "run_times": {"this_property": ["r²SCAN single point with electric field gradients (14 atoms, 640 k-points, spin-polarised): 96 s on 16 vCPUs (Intel Xeon).", "r²SCAN single point with electric field gradients on a coarser k-mesh as a check (14 atoms, 288 k-points, spin-polarised): 60 s on 16 vCPUs (Intel Xeon).", "r²SCAN single point (14 atoms, 288 k-points, spin-polarised): 58 s on 16 vCPUs (AMD EPYC).", "Together these used 57 vCPU-minutes."]}}